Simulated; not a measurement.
{"formula": "SrLaCuTe3", "space_group": "Cmcm", "property": "band gap under pressure", "method": {"name": "r²SCAN+rVV10, from cells of slightly less and more volume with the shape and atoms relaxed, at 0 K", "program": "dft", "known_error": "In our tests of r²SCAN on nine mostly stiff crystals without moments, the gap's dE/d ln V was on average 1.0 eV from the measured one and its dE/dP 7 meV per GPa, though a soft crystal's error per GPa can be many times that."}, "notes": ["The slopes leave out spin–orbit coupling, which can change them.", "The remaining notes are on the crystal's structure and ground state.", "r²SCAN+rVV10 puts Cu's and Ag's filled d levels too high, so such a compound's gap is typically 0.6 to 1.1 eV too narrow, and can close.", "With spin–orbit coupling a gap in r²SCAN+rVV10 is usually too narrow, so it needn't be nearer the real one than the gap without."], "caution": "Some of these results are doubtful; see the notes after them.", "values": {"gap_slope_with_pressure_meV_per_GPa": -29.0, "gap_slope_with_log_volume_eV": 1.13, "least_direct_gap_slope_with_log_volume_eV": 0.4, "hydrostatic_bulk_modulus_GPa": 39.0}, "structure": {"cell": {"a": 4.43, "b": 14.425, "c": 11.858}, "sites": [["Sr", "4c", 0, 0.2481, 0.25], ["La", "4a", 0, 0, 0], ["Cu", "4c", 0, 0.5302, 0.25], ["Te", "4c", 0, 0.9219, 0.25], ["Te", "8f", 0, 0.3545, 0.5773]], "relaxed_in": "r²SCAN+rVV10", "starting_structure": "a calculated one from the Open Quantum Materials Database"}, "ground_state": {"method": "r²SCAN+rVV10", "program": "dft", "energy_above_hull_meV_per_atom": 39, "band_gap_eV": 1.07, "band_gap_with_spin_orbit_eV": 0.9, "magnetic_order": "none"}, "notes_on_the_results": {"notes": ["With 2% less and more volume (steps of 0.02 in ln V), and the shape and atoms relaxed, the pressure changes by +0.82 and −0.74 GPa, which is a bulk modulus of 39.0 GPa. Each 1% of volume changes a by 0.26%, b by 0.40% and c by 0.34%.", "The r²SCAN+rVV10 gap changes by −24 meV when squeezed and by +22 meV when stretched, so dE/d ln V is 1.13 eV and dE/dP is −29.0 meV per GPa.", "The least direct gap changes by −10 meV when squeezed and by +6 meV when stretched, so its dE/d ln V is 0.40 eV and its dE/dP is −10.2 meV per GPa.", "In this method a strain lowers the structure's energy, so it is mechanically unstable, and these results are for it with its symmetry kept.", "A slope of under 1 eV in the volume is within the method's error, so even its sign is unsure."]}, "run_times": {"this_property": ["r²SCAN+rVV10 relaxation in a fixed cell, 6 runs (12 atoms, 120 k-points): from 14 s (2 steps) to 23 s (4 steps) on 16 vCPUs (AMD EPYC), summing to 1.9 min.", "r²SCAN+rVV10 single point with band energies, 3 runs (12 atoms, 24 k-points, bands at 55 k-points): 12 to 13 s each on 16 vCPUs (AMD EPYC), summing to 37 s.", "Together these used 40 vCPU-minutes."]}}